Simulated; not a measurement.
{"material": "amorphous SiO₂/largely crystalline HfO₂ with an oxide layer of Eu, at 3.6×10¹⁴ cations/cm²", "family": "thinner and thicker dipole layers between amorphous silica and largely crystalline hafnia", "design": {"dopant": "Eu", "codopant": null, "share": 50, "cations": 4}, "added_cations_1e14_per_cm2": {"Eu": 3.63}, "method": "Learned potentials made this structure. NEP89 quenched the two films, and PET-MAD relaxed them, and then, with every mass set to 25 u, melted the middle of the stack at 5000 K, held it at 3200 K for 4.5 ps, cooled it to 1400 K in 9 ps and then to 100 K, and relaxed it. r²SCAN in VASP at 420 eV (PAW, Γ point, dipole correction) then relaxed it for up to 12 steps, towards 0.12 eV/Å. Atoms tagged 0 stayed where the potentials put them, and those tagged 2 moved as one body. A threshold shift is the vacuum step of a blank, which is the same stack with a layer of HfO₂, less this stack's. The learned potential is poor for open 4f shells, so it melted Y in place of Eu, and only the DFT relaxation tells the two apart. There Eu is trivalent, with its 4f electrons held in the core, so their levels are left out of the gap. Our DFT code has no PAW file of Eu, Gd or Yb with 4f in the core, so VASP calculated these cells. The undoped ones are our DFT code's. The blank's layer has as many cations as this one. What HSE06 adds to the blank is taken from a blank with eight. No cell was tested for whether bonds still join the silica to the hafnia.", "check_against_measurements": "At this dose the method failed its check. With La, Al and Y, mean shifts from the blank were 0.165 V off, where predicting no shift gives 0.166, though the three came out in the measured order. From the stack with no layer, which wasn't the check's zero, they were 0.05 V off. The measured values were interpolated or scaled from other doses, and the other elements and quantities are unchecked at this one. No measured shift was compared for Eu.", "limits": "There is no silicon channel, gate metal or fixed charge, and the layer was put at the interface by hand. The potentials have no explicit long-range electrostatics. PET-MAD's energies favour large dipoles more than r²SCAN's do, so it probably exaggerates differences between layers. The slab's free faces can set its gap. The melt's height is fixed by an assumed volume for each oxide, which the added thickness mostly repeats.", "note": "This is one small glass. Its step scatters from glass to glass by 0.6 to 1.2 V, depending on the layer, so only the mean of many is a prediction. A state's shares are of its weight inside VASP's PAW spheres, and another division would give other shares.", "zero_of_the_shifts": "The blank only adds HfO₂ to HfO₂, which should shift nothing, yet its vacuum step lies 0.21 ± 0.05 V from that of the stack with no layer, for an unknown cause. So the zero of these shifts is unsure by about that much, and those from the blank were mostly more negative than the measured ones.", "threshold_shift_of_all_cells_V": {"mean": -0.26, "standard_error": 0.078, "cells": 127, "mean_from_the_stack_with_no_layer": -0.049}, "r2SCAN": {"vacuum_step_hafnia_less_silica_eV": -0.579, "slab_gap_eV": 3.951, "highest_filled_state_shares": {"O": 0.94, "Si": 0.0, "Hf": 0.06, "Eu": 0.0}, "lowest_empty_state_shares": {"O": 0.2, "Si": 0.01, "Hf": 0.36, "Eu": 0.42}, "threshold_shift_V": -0.963, "largest_force_left_eV_per_angstrom": 0.061, "dopants": {"Eu": {"effective_coordination_number": 4.56, "oxygen_bond_angstrom": 2.257, "share_of_its_oxygens_on_Si": 0.41, "share_of_its_oxygens_on_Hf": 0.82}}, "Si_O_Si_bridges": 43, "oxygens_on_one_Si": 10, "O_O_bonds": 0}, "structure_from_the_learned_potentials": {"cell_angstrom": [10.5, 10.5, 28.0], "elements": "O Si Si Si O O O Si O O O O O O O Si O O Si Si O O Si O O Si O O Si O Si O Si O Si O O O Si O O O O O Si Si O O O Si O O O O Si O O Si O O O O O Si O Si O Si Si Si O O O O O Hf O Hf O O Hf Hf Hf Hf Hf O O O Hf O O O O Hf O Hf O O O O O O O O O O O O O Hf O Hf Hf O Hf Hf O O O O Hf Hf O O O Hf O O Hf O Hf Hf Hf O O O Hf O O O O Hf O O Eu O Eu Eu Eu O O O O O", "tags": "1110101001101010110001001000111010000111111011110110101010000101001110101111211111112121212222212212122212221221222111112111222111222211221221211111111111", "positions_angstrom": [[0.02, 8.012, 13.4], [5.746, 9.72, 10.004], [9.192, 7.838, 12.533], [6.634, 8.382, 7.484], [6.98, 1.16, 12.503], [3.826, 2.789, 8.799], [5.978, 8.832, 11.364], [9.465, 2.589, 8.252], [0.504, 2.255, 7.788], [1.517, 10.402, 14.168], [9.698, 7.765, 10.944], [0.215, 10.23, 7.746], [4.138, 9.651, 9.671], [9.564, 5.928, 6.065], [6.206, 0.773, 10.109], [0.152, 10.073, 6.11], [0.841, 3.051, 14.516], [6.805, 3.367, 10.976], [8.408, 1.641, 5.815], [4.251, 2.934, 7.26], [5.741, 6.997, 7.486], [2.764, 9.477, 11.904], [5.97, 5.375, 7.407], [7.142, 5.053, 6.343], [8.305, 6.617, 13.065], [5.689, 0.572, 6.077], [8.088, 7.968, 6.941], [10.138, 7.206, 8.375], [10.267, 1.524, 10.867], [2.587, 5.979, 12.388], [6.13, 4.739, 10.387], [8.391, 1.663, 7.45], [3.702, 3.26, 10.38], [6.766, 9.087, 8.926], [2.854, 0.858, 6.123], [1.548, 0.157, 5.451], [4.211, 0.313, 5.407], [1.056, 0.957, 10.004], [0.331, 7.344, 9.847], [4.1, 0.195, 13.92], [4.536, 4.621, 10.574], [8.208, 9.157, 12.875], [2.235, 3.678, 10.926], [4.683, 4.481, 6.96], [2.854, 9.768, 13.479], [3.083, 8.695, 10.507], [3.365, 4.203, 14.321], [9.369, 2.401, 9.842], [3.076, 2.492, 6.198], [10.334, 3.539, 13.304], [0.986, 5.897, 10.218], [6.43, 4.784, 8.843], [6.493, 6.185, 10.993], [9.149, 4.119, 7.856], [5.428, 7.304, 11.551], [2.651, 0.53, 7.733], [1.656, 8.361, 9.809], [9.586, 7.378, 6.842], [9.504, 0.503, 5.417], [8.792, 3.213, 5.416], [6.974, 1.133, 5.226], [4.523, 2.217, 11.459], [6.045, 9.573, 6.572], [6.174, 1.888, 11.27], [5.433, 1.809, 7.114], [8.686, 4.574, 6.362], [9.315, 0.342, 11.406], [8.377, 0.242, 12.729], [1.579, 5.112, 11.499], [1.196, 0.878, 8.367], [0.075, 2.348, 12.202], [10.424, 8.464, 5.944], [8.483, 2.761, 19.053], [3.749, 2.607, 16.359], [1.546, 2.388, 19.152], [1.5, 6.301, 17.613], [10.244, 1.205, 20.958], [3.194, 1.756, 18.095], [4.949, 7.923, 19.086], [1.419, 2.023, 16.768], [7.042, 8.75, 18.657], [10.324, 2.839, 18.18], [10.19, 9.096, 18.385], [4.815, 6.478, 17.415], [6.744, 4.984, 22.347], [1.812, 6.054, 15.454], [4.995, 8.936, 22.711], [4.959, 2.414, 18.969], [4.995, 7.568, 21.241], [3.096, 8.363, 14.326], [3.239, 3.733, 20.761], [6.744, 6.451, 20.952], [10.247, 3.733, 20.764], [10.243, 4.982, 22.35], [3.242, 1.204, 20.956], [7.711, 2.439, 15.194], [4.991, 3.686, 22.712], [1.496, 8.932, 22.713], [5.24, 6.828, 13.086], [10.243, 6.452, 20.956], [4.03, 10.459, 17.603], [1.496, 3.685, 22.724], [1.493, 0.875, 22.773], [8.494, 0.879, 22.772], [1.473, 10.172, 18.625], [8.49, 6.13, 22.77], [6.751, 3.731, 20.764], [4.995, 0.877, 22.765], [6.048, 5.385, 18.436], [4.994, 2.318, 21.24], [6.751, 8.981, 20.758], [0.225, 1.057, 15.36], [1.493, 7.567, 21.238], [1.492, 6.129, 22.771], [8.494, 7.569, 21.239], [2.176, 3.898, 15.919], [9.368, 2.107, 16.481], [3.066, 7.762, 17.11], [8.421, 10.083, 18.287], [1.51, 7.593, 19.162], [10.244, 10.229, 22.344], [3.06, 9.001, 18.705], [0.004, 9.942, 16.422], [8.561, 7.647, 19.088], [3.245, 6.453, 20.956], [6.746, 10.232, 22.343], [10.246, 8.981, 20.757], [0.524, 4.518, 17.409], [6.624, 3.542, 18.565], [6.191, 8.266, 16.868], [1.493, 2.32, 21.247], [8.496, 2.322, 21.245], [3.243, 10.228, 22.343], [8.499, 3.687, 22.722], [8.992, 0.906, 14.106], [6.322, 3.496, 14.013], [3.243, 4.981, 22.348], [6.747, 1.203, 20.953], [6.214, 1.078, 15.425], [4.995, 6.129, 22.774], [8.497, 8.935, 22.714], [3.474, 6.245, 14.115], [3.243, 8.98, 20.756], [3.198, 5.112, 17.474], [4.59, 2.356, 14.277], [10.499, 7.516, 17.071], [0.91, 8.276, 15.195], [6.922, 5.549, 14.18], [5.118, 9.792, 15.751], [0.336, 4.833, 12.504], [8.885, 3.748, 13.977], [5.104, 6.109, 15.484], [7.136, 3.63, 16.646], [4.006, 7.367, 10.744]]}, "structure_after_r2SCAN": {"cell_angstrom": [10.5, 10.5, 28.0], "elements": "O Si Si Si O O O Si O O O O O O O Si O O Si Si O O Si O O Si O O Si O Si O Si O Si O O O Si O O O O O Si Si O O O Si O O O O Si O O Si O O O O O Si O Si O Si Si Si O O O O O Hf O Hf O O Hf Hf Hf Hf Hf O O O Hf O O O O Hf O Hf O O O O O O O O O O O O O Hf O Hf Hf O Hf Hf O O O O Hf Hf O O O Hf O O Hf O Hf Hf Hf O O O Hf O O O O Hf O O Eu O Eu Eu Eu O O O O O", "tags": "1110101001101010110001001000111010000111111011110110101010000101001110101111211111112121212222212212122212221221222111112111222111222211221221211111111111", "positions_angstrom": [[0.021, 7.977, 13.311], [5.734, 9.691, 10.006], [9.179, 7.772, 12.476], [6.634, 8.382, 7.484], [7.017, 1.105, 12.461], [3.826, 2.789, 8.799], [5.952, 8.812, 11.374], [9.465, 2.589, 8.252], [0.504, 2.255, 7.788], [1.615, 10.313, 14.174], [9.67, 7.72, 10.892], [0.215, 10.23, 7.746], [4.135, 9.593, 9.642], [9.564, 5.928, 6.065], [6.191, 0.746, 10.083], [0.152, 10.073, 6.11], [0.905, 2.92, 14.5], [6.838, 3.337, 10.95], [8.408, 1.641, 5.815], [4.251, 2.934, 7.26], [5.741, 6.997, 7.486], [2.757, 9.375, 11.877], [5.97, 5.375, 7.407], [7.142, 5.053, 6.343], [8.329, 6.53, 13.008], [5.689, 0.572, 6.077], [8.088, 7.968, 6.941], [10.138, 7.206, 8.375], [10.27, 1.476, 10.852], [2.622, 5.92, 12.379], [6.167, 4.728, 10.393], [8.391, 1.663, 7.45], [3.73, 3.239, 10.384], [6.766, 9.087, 8.926], [2.854, 0.858, 6.123], [1.548, 0.157, 5.451], [4.211, 0.313, 5.407], [1.068, 0.932, 9.995], [0.333, 7.3, 9.838], [4.212, 0.008, 13.827], [4.576, 4.589, 10.599], [8.186, 9.085, 12.826], [2.257, 3.645, 10.91], [4.683, 4.481, 6.96], [2.915, 9.636, 13.448], [3.095, 8.616, 10.478], [3.408, 4.083, 14.28], [9.376, 2.374, 9.839], [3.076, 2.492, 6.198], [10.394, 3.45, 13.316], [0.97, 5.85, 10.231], [6.43, 4.784, 8.843], [6.53, 6.187, 10.958], [9.149, 4.119, 7.856], [5.447, 7.261, 11.554], [2.651, 0.53, 7.733], [1.669, 8.289, 9.783], [9.586, 7.378, 6.842], [9.504, 0.503, 5.417], [8.792, 3.213, 5.416], [6.974, 1.133, 5.226], [4.558, 2.188, 11.453], [6.045, 9.573, 6.572], [6.211, 1.859, 11.242], [5.433, 1.809, 7.114], [8.686, 4.574, 6.362], [9.326, 0.279, 11.366], [8.398, 0.166, 12.692], [1.595, 5.066, 11.499], [1.196, 0.878, 8.367], [0.092, 2.28, 12.191], [10.424, 8.464, 5.944], [8.591, 2.565, 18.993], [3.819, 2.446, 16.308], [1.664, 2.195, 19.092], [1.575, 6.13, 17.553], [10.364, 0.998, 20.882], [3.311, 1.593, 18.036], [5.041, 7.728, 19.023], [1.502, 1.854, 16.725], [7.143, 8.512, 18.608], [10.436, 2.665, 18.15], [10.27, 8.911, 18.355], [4.876, 6.283, 17.403], [6.864, 4.777, 22.271], [1.87, 5.892, 15.427], [5.115, 8.729, 22.635], [5.089, 2.214, 18.897], [5.115, 7.361, 21.165], [3.141, 8.218, 14.278], [3.36, 3.526, 20.685], [6.864, 6.245, 20.876], [10.367, 3.526, 20.688], [10.363, 4.775, 22.274], [3.362, 0.997, 20.88], [7.793, 2.298, 15.174], [5.111, 3.48, 22.636], [1.616, 8.726, 22.637], [5.271, 6.748, 13.079], [10.363, 6.245, 20.881], [4.114, 10.291, 17.562], [1.616, 3.479, 22.648], [1.613, 0.668, 22.698], [8.614, 0.672, 22.696], [1.553, 9.958, 18.571], [8.61, 5.924, 22.694], [6.871, 3.524, 20.688], [5.115, 0.67, 22.69], [6.124, 5.188, 18.387], [5.114, 2.111, 21.164], [6.871, 8.774, 20.682], [0.293, 0.918, 15.355], [1.613, 7.36, 21.162], [1.613, 5.922, 22.695], [8.614, 7.362, 21.163], [2.252, 3.74, 15.886], [9.446, 1.974, 16.446], [3.16, 7.583, 17.061], [8.491, 9.863, 18.26], [1.636, 7.393, 19.106], [10.364, 10.022, 22.268], [3.149, 8.824, 18.646], [0.036, 9.808, 16.405], [8.673, 7.438, 19.035], [3.366, 6.246, 20.88], [6.866, 10.026, 22.267], [10.366, 8.775, 20.681], [0.62, 4.342, 17.374], [6.735, 3.358, 18.525], [6.328, 8.002, 16.82], [1.613, 2.113, 21.171], [8.616, 2.115, 21.169], [3.363, 10.022, 22.267], [8.619, 3.48, 22.646], [9.055, 0.799, 14.063], [6.423, 3.377, 13.994], [3.363, 4.775, 22.272], [6.868, 0.997, 20.877], [6.323, 0.927, 15.377], [5.116, 5.922, 22.698], [8.617, 8.729, 22.638], [3.543, 6.111, 14.097], [3.363, 8.774, 20.68], [3.266, 4.933, 17.428], [4.657, 2.208, 14.182], [10.558, 7.336, 17.066], [0.947, 8.126, 15.153], [7.065, 5.435, 14.317], [5.228, 9.573, 15.686], [0.38, 4.756, 12.528], [8.96, 3.663, 14.016], [5.119, 5.954, 15.472], [7.231, 3.503, 16.605], [4.039, 7.302, 10.714]]}, "run_times": ["melt and quench of 2 cells with the learned potential PET-MAD, 64 runs (154 atoms): 1,886 to 5,614 s each on 4 vCPUs (AMD EPYC, Intel Xeon).", "r²SCAN relaxation in VASP, 127 runs (154 atoms): 874 to 3,984 s each on 16 vCPUs (AMD EPYC, Intel Xeon).", "HSE06 single point in VASP, 4 runs (154 atoms): 1,485 to 1,872 s each on 16 vCPUs (AMD EPYC, Intel Xeon)."]}